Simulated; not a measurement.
{"formula": "C5H6N2O2", "space_group": "Ibam", "property": "spin–orbit splittings at the band edges", "method": {"name": "r²SCAN with spin–orbit coupling", "program": "dft", "known_error": "In our tests on 11 semiconductors with no atom heavier than tellurium, r²SCAN's split-off energies were typically 5% under the measured ones (in Carrier and Wei, arXiv:cond-mat/0403409), while its gaps are usually too narrow, and its spin splittings have had only one test against measurement (Sakano et al., arXiv:1205.3005)."}, "notes": ["The bands, and so the gap, were made self-consistent with spin–orbit coupling, with no atom moved.", "The crystal has an inversion, which with time reversal keeps every level twofold, so no band's spins are split.", "Coordinates of k are in the reciprocal axes of the conventional cell.", "The remaining notes are on the crystal's structure and ground state.", "In a crystal of molecules, the gap in r²SCAN+rVV10 was typically 35 to 45% narrower than by G₀W₀ in our tests."], "values": {"r²SCAN_gap_without_the_coupling_eV": 3.65, "r²SCAN_gap_with_the_coupling_eV": 3.65, "valence_top_at": "near k = (0, 0.5, 0)", "conduction_bottom_at": "zone-boundary point k = (1, 0, 0)", "valence_spin_splitting_meV": 0, "valence_spin_splitting_coefficient_α_eV_Å": 0, "conduction_spin_splitting_meV": 0, "conduction_spin_splitting_coefficient_α_eV_Å": 0}, "structure": {"cell": {"a": 13.096, "b": 13.076, "c": 6}, "sites": [["C", "8j", 0.0378, 0.2319, 0], ["C", "8j", 0.1212, 0.397, 0], ["C", "8j", 0.1384, 0.0729, 0], ["C", "8j", 0.2201, 0.2378, 0], ["C", "8j", 0.2286, 0.1345, 0], ["H", "8j", 0.0202, 0.9129, 0], ["H", "8j", 0.1985, 0.4276, 0], ["H", "8j", 0.1967, 0.5998, 0], ["H", "8j", 0.2133, 0.7869, 0], ["H", "16k", 0.0798, 0.4219, 0.1481], ["O", "8j", 0.0455, 0.7253, 0], ["O", "8j", 0.1359, 0.978, 0], ["N", "8j", 0.048, 0.1277, 0], ["N", "8j", 0.1283, 0.2861, 0]], "relaxed_in": "r²SCAN+rVV10", "starting_structure": "a measured one from the Crystallography Open Database"}, "ground_state": {"method": "r²SCAN+rVV10", "program": "dft", "energy_above_hull_meV_per_atom": 155, "magnetic_order": "none"}, "notes_on_the_results": {"notes": ["Without the coupling, neither edge is a threefold level that lies clear of the other bands, so no split-off energy is given.", "The remaining notes are on the crystal's structure and ground state.", "Its volume ends 5% smaller than in the measured structure from which it began. The calculation leaves out thermal and zero-point expansion."]}, "run_times": {"this_property": ["r²SCAN single point, 2 runs (60 atoms): 12 s (24 k-points) and 20 s (81 k-points) on 4 vCPUs.", "r²SCAN single point with band energies (60 atoms, 24 k-points, bands at 50 k-points): 27 s on 4 vCPUs (Intel Xeon 6975P-C).", "r²SCAN single point with band energies (60 atoms, 24 k-points, bands at 41 k-points): 18 s on 16 vCPUs (AMD EPYC).", "r²SCAN+SOC single point with band energies (60 atoms, 24 k-points, with a search for the band edges over many further k-points): 14 s on 16 vCPUs (AMD EPYC).", "Together these used 12 vCPU-minutes."]}}